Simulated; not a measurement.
{"formula": "Mg4Au5Ga", "space_group": "P4/mmm", "property": "Bader charges", "method": {"name": "r²SCAN, with Bader's analysis of the density", "program": "our DFT code", "known_error": "In our tests on over 100 crystals, our DFT code's and VASP's mean charges of an element differed by 0.01 e in the median, and by about 0.3 e at most, in perchlorates, where our DFT code's match a calculation with all the electrons."}, "notes": ["Sites are numbered by element in the order of the structure's list, and are given only where an element's atoms differ by 0.05 e or more.", "A Bader charge is not an oxidation state: in a salt it's usually smaller, and in an alloy it also counts how the atoms share the space.", "Our own script averages the atoms' charges, and gives any maximum of the density on a bond between two like atoms of a non-metal or metalloid to those atoms.", "Electrons between the atoms, as in an electride, count as an atom's unless the density has a maximum there.", "The values leave out spin–orbit coupling."], "values": {"mean_charges_e": {"Mg": 1.62, "Au": -1.4, "Ga": 0.5}, "charges_of_unlike_sites_e": {"Au1": -1.61, "Au2": -1.61, "Au3": -1.08}, "mean_basin_volumes_Å3": {"Mg": 5.7, "Au": 27.5, "Ga": 14.1}}, "structure": {"cell": {"a": 3.312, "c": 15.879}, "sites": [["Mg", "2g", 0, 0, 0.1012], ["Mg", "2g", 0, 0, 0.3026], ["Au", "1c", 0.5, 0.5, 0], ["Au", "2h", 0.5, 0.5, 0.2021], ["Au", "2h", 0.5, 0.5, 0.4018], ["Ga", "1b", 0, 0, 0.5]], "relaxed_in": "r²SCAN", "starting_structure": "a calculated one from the Alexandria database"}, "ground_state": {"method": "r²SCAN", "program": "our DFT code", "energy_above_hull_meV_per_atom": 38, "magnetic_order": "none"}, "run_times": {"this_property": ["Our DFT code, r²SCAN single point with Bader charges (10 atoms, 484 k-points): 20 s on 4 vCPUs (AMD EPYC)."]}}